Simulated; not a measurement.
{"formula": "TaFeGe", "space_group": "P4/nmm", "property": "magnetic ordering temperature, exchange couplings and magnons", "method": {"name": "r²SCAN linear response, with a classical Monte Carlo", "program": "The DFT code and UppASD 6.0.2"}, "notes": ["These values belong to the calculated collinear order, which may well not be the real one, and another order would have others.", "The spins are turned slightly, with all the electrons free to relax, and the energy is mapped on E = −Σ J e·e over pairs of unit vectors, so a positive J favours parallel spins.", "The Curie–Weiss temperature is much rougher than an ordering temperature, and can have the wrong sign where couplings compete.", "A coupling's neighbours are the number of such pairs that an atom of its first site has, on average.", "The values leave out spin–orbit coupling.", "The remaining notes are on the crystal's structure and ground state.", "r²SCAN can give a metal moments that are too large, or that the real one lacks, and can choose the wrong order."], "caution": "Some of these results are doubtful; see the notes after them.", "values": {"neel_temperature_K": 1370, "mean_field_temperature_K": 2400, "curie_weiss_temperature_K": 2250, "model_keeps_the_order": true, "magnon_bandwidth_meV": 878, "fastest_magnon_speed_km_per_s": 19, "slowest_magnon_speed_km_per_s": 14, "mean_spins_with_what_they_induce_μB": {"Fe": 2.7}, "chief_couplings": [{"pair": "Fe–Fe", "distance_Å": 2.53, "neighbours": 4, "spins": "parallel", "J_meV": 147.5}, {"pair": "Fe–Fe", "distance_Å": 3.58, "neighbours": 4, "spins": "parallel", "J_meV": 0.6}, {"pair": "Fe–Fe", "distance_Å": 5.06, "neighbours": 4, "spins": "parallel", "J_meV": 3.5}, {"pair": "Fe–Fe", "distance_Å": 7.35, "neighbours": 8, "spins": "opposed", "J_meV": -3.8}]}, "structure": {"origin_choice": 2, "cell": {"a": 3.575, "c": 6.899}, "sites": [["Ta", "2c", 0.25, 0.25, 0.367], ["Fe", "2a", 0.75, 0.25, 0], ["Ge", "2c", 0.25, 0.25, 0.7523]], "relaxed_in": "r²SCAN", "starting_structure": "a calculated one from the Alexandria database"}, "ground_state": {"method": "r²SCAN", "program": "dft", "energy_above_hull_meV_per_atom": 0, "magnetic_order": "antiferromagnetic"}, "notes_on_the_results": {"notes": ["In this calculation it is a metal.", "All of one atom's couplings add up to: Fe +619 meV. In such a sum each counts as positive where it favours this order. The model fades them out between 12 and 24 Å, and each sum is of the faded ones, though the chief couplings are given whole. In the model, parallel spins lie 19 meV per spin above this order, with the structure held.", "In the model this order is stable against every small turn, so no spiral, canting or other order lies lower.", "The magnons are from linear spin-wave theory without anisotropy. The higher magnons would be broadened by the electrons' spin flips.", "The response is on a k-mesh of 648 points, with a smearing of 0.1 eV.", "A metal's distant couplings converge slowly. In our test on 142 metals of up to 16 atoms, by the force theorem, a k-mesh 1.5 times as fine, with the couplings faded out by 36 Å, changed the mean-field temperature by a median 1%. It changed those stiffnesses and magnon speeds that we would give as values by a median 3%, and one in ten by over 14%, and it reversed the order's stability against small turns in 9 of the metals."]}, "run_times": {"this_property": ["r²SCAN single point (12 atoms, 98 k-points, spin-polarised, light settings): 14 s on 4 vCPUs (Intel Xeon).", "r²SCAN single point with exchange couplings (12 atoms, 648 k-points, spin-polarised): 7.1 min on 8 vCPUs (Intel Xeon).", "UppASD, classical Heisenberg Monte Carlo temperature scan with the model's ground state and spin waves (4 spins and 2,644 couplings per cell, supercells of some thousands of spins): 6.6 min on 4 vCPUs (AMD EPYC).", "Together these used 84 vCPU-minutes."]}}